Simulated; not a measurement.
{"formula": "Ag3VSe2S2", "space_group": "Cmm2", "property": "second-order optical susceptibility", "method": {"name": "r²SCAN perturbation theory to third order, for the electrons at low frequency with the ions held, on the structure from r²SCAN+rVV10", "program": "The DFT code, with our own scripts for the figures over directions", "known_error": "In our tests on CdTe, ZnGeP₂, GaAs and ZnO, whose gaps in r²SCAN are under 1.5 eV, the largest entries were 1.2, 1.2, 1.35 and 3.2 times those measured with infrared light (ZnO's by Zu et al., arXiv:2304.14532), and a smaller entry was far rougher."}, "notes": ["The response has local fields but no excitons, and keeps r²SCAN's own gap, which is about 0.8 eV on its k-mesh, though a mesh can miss the band edges.", "d is half of χ⁽²⁾, in Voigt's notation with x, y and z along a, b and c. Symmetry, and Kleinman's at low frequency, gives the entries that aren't listed, and all change sign in the inverted crystal.", "A powder's d is Kurtz and Perry's root mean square over orientations, which ignores phase matching. The largest d is a size, without its sign.", "The remaining notes are on the crystal's structure and ground state.", "r²SCAN+rVV10 puts Cu's and Ag's filled d levels too high, so such a compound's gap is typically 0.6 to 1.1 eV too narrow, and can close."], "structure": {"cell": {"a": 8.184, "b": 8.775, "c": 5.996}, "sites": [["Ag", "2a", 0, 0, 0], ["Ag", "4c", 0.25, 0.25, 0.5033], ["V", "2a", 0, 0, 0.4994], ["Se", "4d", 0.2411, 0, 0.7286], ["S", "4e", 0, 0.2061, 0.2837]], "relaxed_in": "r²SCAN+rVV10", "starting_structure": "a calculated one from the Open Quantum Materials Database"}, "values": {"powder_d_pm_per_V": 6.88, "largest_d_with_pump_and_harmonic_polarised_alike_pm_per_V": 12.8, "light_polarised_for_that_d": "along c", "d_pm_per_V": {"d33": -12.8, "d31": -4.49, "d32": -0.83}, "refractive_indices_for_light_polarised": {"along a": 2.408, "along b": 2.467, "along c": 2.414}, "miller_ratio_pm_per_V": 0.058}, "ground_state": {"method": "r²SCAN+rVV10", "program": "dft", "energy_above_hull_meV_per_atom": 102, "magnetic_order": "none"}, "notes_on_the_results": {"notes": ["Miller's ratio is the powder's d over the cube of the mean linear susceptibility. The run bounds its own numerical error at 0.02 pm/V in an entry of d."]}, "run_times": {"this_property": ["r²SCAN DFPT Raman tensors and χ⁽²⁾ with their ground state (8 atoms, 4×4×4 k-mesh, 5×5×5 k-mesh for the density and further k-points of its own for the field's response): 3.0 min on 16 vCPUs (AMD EPYC)."]}}